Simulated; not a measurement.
{"formula": "LaNiSn2", "space_group": "Cmcm", "property": "electric field gradients and quadrupole couplings", "method": {"name": "r²SCAN", "program": "our DFT code", "known_error": "In our tests on 74 crystals, 83 quadrupole couplings of various elements lay typically 10% from the measured ones, and within 25% four times in five, though small ones can be far off."}, "notes": ["The gradients are for atoms at rest. Vzz is the tensor's principal value of largest size. A coupling is the size of eQVzz/h, for the isotope's tabulated quadrupole moment Q (Stone, IAEA, INDC(NDS)-0833, 2021). A site's number counts its element's sites in the structure's order.", "Spin–orbit coupling is left out, which can move the gradients at and beside Sn. In our tests it moved some heavy elements' by next to nothing, and Bi's in Bi₂Se₃ by over half.", "The gradient at Ni is less sure than the known error says. In our repeats of gradients over 0.3 × 10²¹ V/m² that passed our other checks, our DFT code's and VASP's sizes differed by over a quarter at 17 of 48 sites of Ni and 12 of 44 of Ir, against 4% of all others."], "caution": "Some of these results are doubtful; see the notes after them.", "values": {"sites": {"La": {"Vzz_1e21_V_per_m2": 3.99, "asymmetry": 0.78, "Vzz_axis": "along b (towards a neighbouring Ni)", "isotope": "139La", "quadrupole_coupling_size_MHz": 19.9, "highest_NQR_line_MHz": 3.98}, "Ni": {"Vzz_1e21_V_per_m2": -1.06, "asymmetry": 0.03, "isotope": "61Ni", "quadrupole_coupling_size_MHz": 4.17, "highest_NQR_line_MHz": 2.08}, "Sn1": {"Vzz_1e21_V_per_m2": 10.2, "asymmetry": 0.46}, "Sn2": {"Vzz_1e21_V_per_m2": -14.3, "asymmetry": 0.05}}}, "structure": {"cell": {"a": 4.53, "b": 18.29, "c": 4.549}, "sites": [["La", "4c", 0, 0.1097, 0.25], ["Ni", "4c", 0, 0.3172, 0.25], ["Sn", "4c", 0, 0.453, 0.25], ["Sn", "4c", 0, 0.7496, 0.25]], "relaxed_in": "r²SCAN", "starting_structure": "a calculated one from the Materials Project"}, "ground_state": {"method": "r²SCAN", "program": "our DFT code", "energy_above_hull_meV_per_atom": 0, "magnetic_order": "none"}, "notes_on_the_results": {"notes": ["At Ni, Sn1 and Sn2, a coarser mesh of k-points may change the gradient by up to a quarter, or by 0.04 × 10²¹ V/m² where it is small."]}, "run_times": {"this_property": ["Our DFT code, r²SCAN single point with electric field gradients, 2 runs (8 atoms): 28 s (1,050 k-points) and 37 s (2,160 k-points) on 16 vCPUs."]}}